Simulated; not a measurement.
{"formula": "MgAg4Au5", "space_group": "P4/mmm", "property": "electric field gradients and quadrupole couplings", "method": {"name": "r²SCAN", "program": "dft", "known_error": "These runs use's own PAW data, which differ from the ground state's."}, "notes": ["The gradients are for atoms at rest. Vzz is the tensor's principal value of largest size. A coupling is the size of eQVzz/h, for the isotope's tabulated quadrupole moment Q (Stone, IAEA, INDC(NDS)-0833, 2021). A site's number counts its element's sites in the structure's order.", "Spin–orbit coupling is left out, which can move the gradients at and beside Au. In our tests it moved some heavy elements' by next to nothing, and Bi's in Bi₂Se₃ by over half."], "caution": "Some of these results are doubtful; see the notes after them.", "values": {"sites": {"Mg": {"Vzz_1e21_V_per_m2": 0.14, "asymmetry": 0.0, "isotope": "25Mg", "quadrupole_coupling_size_MHz": 0.697, "highest_NQR_line_MHz": 0.209}, "Ag1": {"Vzz_1e21_V_per_m2": 2.21, "asymmetry": 0.0}, "Ag2": {"Vzz_1e21_V_per_m2": 1.24, "asymmetry": 0.0}, "Au1": {"Vzz_1e21_V_per_m2": -7.86, "asymmetry": 0.0, "Vzz_axis": "along c (towards a neighbouring Au)", "isotope": "197Au", "quadrupole_coupling_size_MHz": 104, "highest_NQR_line_MHz": 52.0}, "Au2": {"Vzz_1e21_V_per_m2": -16.6, "asymmetry": 0.0, "Vzz_axis": "along c (towards a neighbouring Au)", "isotope": "197Au", "quadrupole_coupling_size_MHz": 219, "highest_NQR_line_MHz": 110}, "Au3": {"Vzz_1e21_V_per_m2": -7.27, "asymmetry": 0.0, "Vzz_axis": "along c (towards a neighbouring Au)", "isotope": "197Au", "quadrupole_coupling_size_MHz": 96.1, "highest_NQR_line_MHz": 48.0}}}, "structure": {"cell": {"a": 3.468, "c": 14.594}, "sites": [["Mg", "1a", 0, 0, 0], ["Ag", "2g", 0, 0, 0.2007], ["Ag", "2g", 0, 0, 0.4002], ["Au", "1d", 0.5, 0.5, 0.5], ["Au", "2h", 0.5, 0.5, 0.0979], ["Au", "2h", 0.5, 0.5, 0.2997]], "relaxed_in": "r²SCAN", "starting_structure": "a calculated one from the Alexandria database"}, "ground_state": {"method": "r²SCAN", "program": "dft", "energy_above_hull_meV_per_atom": 35, "magnetic_order": "none"}, "notes_on_the_results": {"notes": ["At Au1, a coarser mesh of k-points changes the gradient by 14%.", "At Au2, a coarser mesh of k-points changes the gradient by 7%.", "At Au3, a coarser mesh of k-points changes the gradient by 13%.", "By Löwdin's projections in the DFT code, Au1's d orbitals hold 9.81 electrons, and dxy + dx²−y² − (dxz + dyz)/2 − dz² is +0.02, with z along the axis of Vzz; Au2's d orbitals hold 9.81 electrons, and dxy + dx²−y² − (dxz + dyz)/2 − dz² is +0.02, with z along the axis of Vzz; Au3's d orbitals hold 9.81 electrons, and dxy + dx²−y² − (dxz + dyz)/2 − dz² is +0.02, with z along the axis of Vzz. These counts move charge from anions to cations, so they compare only between sites with like neighbours, and to about 0.03 electron. A positive imbalance makes Vzz more positive, but uneven p orbitals, which aren't counted, often outweigh it.", "The gradient at Au1, Au2 and Au3 is less sure than the known error says. Those of linear gold(I) were 11 to 38% too small, and those of square-planar gold(III) up to 1.9 mm/s off, most of all where the measured one is near zero.", "At Mg, Ag1 and Ag2, a coarser mesh of k-points may change the gradient by up to a quarter, or by 0.04 × 10²¹ V/m² where it is small."]}, "run_times": {"this_property": ["r²SCAN single point with electric field gradients (10 atoms, 2,312 k-points): 1.7 min on 4 vCPUs (Intel Xeon).", "r²SCAN single point with electric field gradients on a coarser k-mesh as a check (10 atoms, 972 k-points): 88 s on 4 vCPUs (Intel Xeon).", "r²SCAN single point (10 atoms, 484 k-points): 33 s on 4 vCPUs (Intel Xeon).", "Together these used 15 vCPU-minutes."]}}